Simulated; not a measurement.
{"formula": "Ba3Sr4(BO3)3F5", "space_group": "P6_3mc", "property": "infrared spectrum", "method": {"name": "r²SCAN, from the harmonic vibrations at Γ and the Born charges", "program": "dft", "known_error": "In our tests of r²SCAN on 200 measured infrared and Raman lines of 41 crystals, half of the frequencies were within 1.6% and nine in ten within 7%, soft ones worst, but no intensity was compared with a measurement."}, "notes": ["By symmetry, the optical modes are 24E2, seen in Raman spectra alone; 15A1 + 23E1, seen in both Raman and infrared spectra; and 8A2 + 16B1 + 8B2, seen in neither.", "Only a few kinds of bond are examined in naming a mode's motion, so it may also stretch others.", "The lines are at their harmonic, transverse frequencies, and a negative one is imaginary. Stability away from Γ wasn't calculated. Intensities are areas, averaged over directions and for a mole of the formula as it's written. A relative one has the largest as 100, and is null where symmetry forbids the line. Brackets give the direction of the field that is absorbed. Only the main shares of the kinetic energy are given.", "The remaining notes are on the crystal's structure and ground state.", "The gap in r²SCAN is typically 20 to 30% too narrow, by our tests."], "caution": "Some of these results are doubtful; see the notes after them.", "values": {"infrared_active_lines": 38, "strongest_line_cm-1": null, "as_calculated_for_the_unstable_structure": {"strongest_line_cm-1": 1256, "its_intensity_km_per_mol": 3267, "total_intensity_km_per_mol": 12514, "highest_polar_longitudinal_frequency_cm-1": 1321, "lines": [{"frequency_cm-1": -93, "symmetry": "A2", "relative_intensity": null, "raman_active": false, "kinetic_energy": "F 73%, O 21%"}, {"frequency_cm-1": -48, "symmetry": "B2", "relative_intensity": null, "raman_active": false, "kinetic_energy": "F 79%"}, {"frequency_cm-1": 33, "symmetry": "E2", "relative_intensity": null, "raman_active": true, "kinetic_energy": "Ba 50%, F 31%"}, {"frequency_cm-1": 60, "symmetry": "E1 (⊥ c)", "relative_intensity": 6, "raman_active": true, "kinetic_energy": "Ba 64%, F 19%"}, {"frequency_cm-1": 67, "symmetry": "A1 (∥ c)", "relative_intensity": 1, "raman_active": true, "kinetic_energy": "F 49%, Ba 42%"}, {"frequency_cm-1": 68, "symmetry": "E2", "relative_intensity": null, "raman_active": true, "kinetic_energy": "Ba 39%, F 24%, Sr 17%"}, {"frequency_cm-1": 74, "symmetry": "E1 (⊥ c)", "relative_intensity": 0, "raman_active": true, "kinetic_energy": "Ba 81%"}, {"frequency_cm-1": 75, "symmetry": "B2", "relative_intensity": null, "raman_active": false, "kinetic_energy": "Ba 66%, Sr 26%"}, {"frequency_cm-1": 78, "symmetry": "E2", "relative_intensity": null, "raman_active": true, "kinetic_energy": "Ba 54%, Sr 27%"}, {"frequency_cm-1": 80, "symmetry": "B1", "relative_intensity": null, "raman_active": false, "kinetic_energy": "Ba 91%"}, {"frequency_cm-1": 82, "symmetry": "A2", "relative_intensity": null, "raman_active": false, "kinetic_energy": "Ba 78%"}, {"frequency_cm-1": 86, "symmetry": "E1 (⊥ c)", "relative_intensity": 4, "raman_active": true, "kinetic_energy": "Ba 54%, Sr 27%"}, {"frequency_cm-1": 92, "symmetry": "E2", "relative_intensity": null, "raman_active": true, "kinetic_energy": "Ba 68%, Sr 24%"}, {"frequency_cm-1": 95, "symmetry": "A1 (∥ c)", "relative_intensity": 2, "raman_active": true, "kinetic_energy": "Ba 52%, Sr 35%"}, {"frequency_cm-1": 99, "symmetry": "B1", "relative_intensity": null, "raman_active": false, "kinetic_energy": "Ba 64%, F 18%"}, {"frequency_cm-1": 101, "symmetry": "E2", "relative_intensity": null, "raman_active": true, "kinetic_energy": "Sr 47%, Ba 30%, O 15%"}, {"frequency_cm-1": 113, "symmetry": "E1 (⊥ c)", "relative_intensity": 10, "raman_active": true, "kinetic_energy": "Sr 38%, Ba 25%, O 19%"}, {"frequency_cm-1": 113, "symmetry": "B2", "relative_intensity": null, "raman_active": false, "kinetic_energy": "O 92%", "motion": "turns BO₃ groups"}, {"frequency_cm-1": 117, "symmetry": "A1 (∥ c)", "relative_intensity": 0, "raman_active": true, "kinetic_energy": "F 44%, Ba 35%, O 16%"}, {"frequency_cm-1": 118, "symmetry": "A2", "relative_intensity": null, "raman_active": false, "kinetic_energy": "Sr 59%, O 19%, Ba 16%"}, {"frequency_cm-1": 122, "symmetry": "E2", "relative_intensity": null, "raman_active": true, "kinetic_energy": "Sr 64%, O 20%"}, {"frequency_cm-1": 126, "symmetry": "B1", "relative_intensity": null, "raman_active": false, "kinetic_energy": "Sr 47%, Ba 25%"}, {"frequency_cm-1": 129, "symmetry": "E1 (⊥ c)", "relative_intensity": 17, "raman_active": true, "kinetic_energy": "O 46%, F 29%, Sr 18%"}, {"frequency_cm-1": 130, "symmetry": "B1", "relative_intensity": null, "raman_active": false, "kinetic_energy": "O 37%, F 31%, Sr 24%"}, {"frequency_cm-1": 130, "symmetry": "A2", "relative_intensity": null, "raman_active": false, "kinetic_energy": "O 70%, Sr 27%", "motion": "turns BO₃ groups"}, {"frequency_cm-1": 131, "symmetry": "E2", "relative_intensity": null, "raman_active": true, "kinetic_energy": "Sr 66%, Ba 17%"}, {"frequency_cm-1": 132, "symmetry": "E1 (⊥ c)", "relative_intensity": 5, "raman_active": true, "kinetic_energy": "O 70%", "motion": "turns BO₃ groups"}, {"frequency_cm-1": 133, "symmetry": "B2", "relative_intensity": null, "raman_active": false, "kinetic_energy": "Sr 48%, Ba 23%, F 16%"}, {"frequency_cm-1": 137, "symmetry": "E2", "relative_intensity": null, "raman_active": true, "kinetic_energy": "O 44%, Sr 28%"}, {"frequency_cm-1": 139, "symmetry": "E1 (⊥ c)", "relative_intensity": 2, "raman_active": true, "kinetic_energy": "Sr 62%, O 17%, F 16%"}, {"frequency_cm-1": 141, "symmetry": "A1 (∥ c)", "relative_intensity": 0, "raman_active": true, "kinetic_energy": "Sr 50%, O 26%, Ba 16%"}, {"frequency_cm-1": 154, "symmetry": "E2", "relative_intensity": null, "raman_active": true, "kinetic_energy": "Sr 59%, O 31%"}, {"frequency_cm-1": 163, "symmetry": "E1 (⊥ c)", "relative_intensity": 3, "raman_active": true, "kinetic_energy": "O 36%, Sr 30%, F 21%"}, {"frequency_cm-1": 169, "symmetry": "B1", "relative_intensity": null, "raman_active": false, "kinetic_energy": "Sr 63%, F 20%"}, {"frequency_cm-1": 170, "symmetry": "E2", "relative_intensity": null, "raman_active": true, "kinetic_energy": "F 55%, O 29%"}, {"frequency_cm-1": 171, "symmetry": "E2", "relative_intensity": null, "raman_active": true, "kinetic_energy": "O 71%", "motion": "turns BO₃ groups"}, {"frequency_cm-1": 181, "symmetry": "A1 (∥ c)", "relative_intensity": 3, "raman_active": true, "kinetic_energy": "Sr 57%, O 32%"}, {"frequency_cm-1": 184, "symmetry": "E1 (⊥ c)", "relative_intensity": 18, "raman_active": true, "kinetic_energy": "Sr 35%, O 34%, F 28%"}, {"frequency_cm-1": 190, "symmetry": "E1 (⊥ c)", "relative_intensity": 0, "raman_active": true, "kinetic_energy": "Sr 55%, F 26%, O 17%"}, {"frequency_cm-1": 190, "symmetry": "A2", "relative_intensity": null, "raman_active": false, "kinetic_energy": "O 88%", "motion": "turns BO₃ groups"}, {"frequency_cm-1": 192, "symmetry": "A1 (∥ c)", "relative_intensity": 5, "raman_active": true, "kinetic_energy": "Sr 70%, O 18%"}, {"frequency_cm-1": 192, "symmetry": "E2", "relative_intensity": null, "raman_active": true, "kinetic_energy": "F 46%, O 41%"}, {"frequency_cm-1": 192, "symmetry": "B2", "relative_intensity": null, "raman_active": false, "kinetic_energy": "O 83%", "motion": "turns BO₃ groups"}, {"frequency_cm-1": 199, "symmetry": "B1", "relative_intensity": null, "raman_active": false, "kinetic_energy": "F 43%, O 33%"}, {"frequency_cm-1": 201, "symmetry": "E1 (⊥ c)", "relative_intensity": 0, "raman_active": true, "kinetic_energy": "O 70%", "motion": "shifts BO₃ groups"}, {"frequency_cm-1": 204, "symmetry": "B1", "relative_intensity": null, "raman_active": false, "kinetic_energy": "Sr 59%, O 30%"}, {"frequency_cm-1": 209, "symmetry": "E1 (⊥ c)", "relative_intensity": 24, "raman_active": true, "kinetic_energy": "O 56%, Sr 28%"}, {"frequency_cm-1": 210, "symmetry": "E2", "relative_intensity": null, "raman_active": true, "kinetic_energy": "O 71%", "motion": "shifts BO₃ groups"}, {"frequency_cm-1": 210, "symmetry": "A1 (∥ c)", "relative_intensity": 32, "raman_active": true, "kinetic_energy": "O 63%, Sr 25%", "motion": "shifts BO₃ groups"}, {"frequency_cm-1": 219, "symmetry": "A2", "relative_intensity": null, "raman_active": false, "kinetic_energy": "O 78%", "motion": "shifts BO₃ groups"}, {"frequency_cm-1": 228, "symmetry": "B1", "relative_intensity": null, "raman_active": false, "kinetic_energy": "O 56%, F 20%", "motion": "shifts BO₃ groups"}, {"frequency_cm-1": 228, "symmetry": "E2", "relative_intensity": null, "raman_active": true, "kinetic_energy": "O 70%, F 24%"}, {"frequency_cm-1": 239, "symmetry": "E1 (⊥ c)", "relative_intensity": 0, "raman_active": true, "kinetic_energy": "O 76%", "motion": "turns BO₃ groups"}, {"frequency_cm-1": 239, "symmetry": "B2", "relative_intensity": null, "raman_active": false, "kinetic_energy": "O 83%", "motion": "shifts BO₃ groups"}, {"frequency_cm-1": 245, "symmetry": "B1", "relative_intensity": null, "raman_active": false, "kinetic_energy": "O 47%, Sr 39%"}, {"frequency_cm-1": 253, "symmetry": "E2", "relative_intensity": null, "raman_active": true, "kinetic_energy": "O 68%, F 21%"}, {"frequency_cm-1": 261, "symmetry": "A1 (∥ c)", "relative_intensity": 0, "raman_active": true, "kinetic_energy": "O 50%, F 35%", "motion": "shifts BO₃ groups"}, {"frequency_cm-1": 269, "symmetry": "E1 (⊥ c)", "relative_intensity": 1, "raman_active": true, "kinetic_energy": "F 69%, O 21%"}, {"frequency_cm-1": 272, "symmetry": "E2", "relative_intensity": null, "raman_active": true, "kinetic_energy": "F 75%"}, {"frequency_cm-1": 273, "symmetry": "E1 (⊥ c)", "relative_intensity": 6, "raman_active": true, "kinetic_energy": "F 47%, O 30%, Sr 16%"}, {"frequency_cm-1": 277, "symmetry": "B1", "relative_intensity": null, "raman_active": false, "kinetic_energy": "F 68%, O 18%"}, {"frequency_cm-1": 277, "symmetry": "A1 (∥ c)", "relative_intensity": 5, "raman_active": true, "kinetic_energy": "F 60%, O 23%"}, {"frequency_cm-1": 295, "symmetry": "E2", "relative_intensity": null, "raman_active": true, "kinetic_energy": "F 73%, O 18%"}, {"frequency_cm-1": 299, "symmetry": "E1 (⊥ c)", "relative_intensity": 0, "raman_active": true, "kinetic_energy": "F 75%, O 18%"}, {"frequency_cm-1": 304, "symmetry": "A1 (∥ c)", "relative_intensity": 2, "raman_active": true, "kinetic_energy": "F 82%"}, {"frequency_cm-1": 333, "symmetry": "B1", "relative_intensity": null, "raman_active": false, "kinetic_energy": "F 85%"}, {"frequency_cm-1": 345, "symmetry": "E1 (⊥ c)", "relative_intensity": 5, "raman_active": true, "kinetic_energy": "F 92%"}, {"frequency_cm-1": 365, "symmetry": "E2", "relative_intensity": null, "raman_active": true, "kinetic_energy": "F 82%"}, {"frequency_cm-1": 381, "symmetry": "A1 (∥ c)", "relative_intensity": 5, "raman_active": true, "kinetic_energy": "F 92%"}, {"frequency_cm-1": 391, "symmetry": "B1", "relative_intensity": null, "raman_active": false, "kinetic_energy": "F 88%"}, {"frequency_cm-1": 575, "symmetry": "B2", "relative_intensity": null, "raman_active": false, "kinetic_energy": "O 89%", "motion": "bends BO₃ groups"}, {"frequency_cm-1": 579, "symmetry": "E2", "relative_intensity": null, "raman_active": true, "kinetic_energy": "O 90%", "motion": "bends BO₃ groups"}, {"frequency_cm-1": 581, "symmetry": "A2", "relative_intensity": null, "raman_active": false, "kinetic_energy": "O 89%", "motion": "bends BO₃ groups"}, {"frequency_cm-1": 588, "symmetry": "E1 (⊥ c)", "relative_intensity": 0, "raman_active": true, "kinetic_energy": "O 90%", "motion": "bends BO₃ groups"}, {"frequency_cm-1": 595, "symmetry": "A1 (∥ c)", "relative_intensity": 0, "raman_active": true, "kinetic_energy": "O 90%", "motion": "bends BO₃ groups"}, {"frequency_cm-1": 596, "symmetry": "E1 (⊥ c)", "relative_intensity": 1, "raman_active": true, "kinetic_energy": "O 89%", "motion": "bends BO₃ groups"}, {"frequency_cm-1": 596, "symmetry": "E2", "relative_intensity": null, "raman_active": true, "kinetic_energy": "O 90%", "motion": "bends BO₃ groups"}, {"frequency_cm-1": 605, "symmetry": "B1", "relative_intensity": null, "raman_active": false, "kinetic_energy": "O 91%", "motion": "bends BO₃ groups"}, {"frequency_cm-1": 777, "symmetry": "E2", "relative_intensity": null, "raman_active": true, "kinetic_energy": "B 84%, O 16%", "motion": "bends BO₃ groups"}, {"frequency_cm-1": 779, "symmetry": "E1 (⊥ c)", "relative_intensity": 8, "raman_active": true, "kinetic_energy": "B 83%, O 17%", "motion": "bends BO₃ groups"}, {"frequency_cm-1": 787, "symmetry": "B1", "relative_intensity": null, "raman_active": false, "kinetic_energy": "B 82%, O 17%", "motion": "bends BO₃ groups"}, {"frequency_cm-1": 789, "symmetry": "A1 (∥ c)", "relative_intensity": 1, "raman_active": true, "kinetic_energy": "B 81%, O 18%", "motion": "bends BO₃ groups"}, {"frequency_cm-1": 936, "symmetry": "E2", "relative_intensity": null, "raman_active": true, "kinetic_energy": "O 100%", "motion": "stretches B–O symmetrically"}, {"frequency_cm-1": 938, "symmetry": "E1 (⊥ c)", "relative_intensity": 0, "raman_active": true, "kinetic_energy": "O 100%", "motion": "stretches B–O symmetrically"}, {"frequency_cm-1": 939, "symmetry": "A1 (∥ c)", "relative_intensity": 0, "raman_active": true, "kinetic_energy": "O 100%", "motion": "stretches B–O symmetrically"}, {"frequency_cm-1": 943, "symmetry": "B1", "relative_intensity": null, "raman_active": false, "kinetic_energy": "O 100%", "motion": "stretches B–O symmetrically"}, {"frequency_cm-1": 1244, "symmetry": "E1 (⊥ c)", "relative_intensity": 59, "raman_active": true, "kinetic_energy": "B 74%, O 26%", "motion": "stretches B–O antisymmetrically"}, {"frequency_cm-1": 1256, "symmetry": "A1 (∥ c)", "relative_intensity": 100, "raman_active": true, "kinetic_energy": "B 73%, O 26%", "motion": "stretches B–O antisymmetrically"}, {"frequency_cm-1": 1259, "symmetry": "A2", "relative_intensity": null, "raman_active": false, "kinetic_energy": "B 74%, O 26%", "motion": "stretches B–O antisymmetrically"}, {"frequency_cm-1": 1260, "symmetry": "B2", "relative_intensity": null, "raman_active": false, "kinetic_energy": "B 73%, O 26%", "motion": "stretches B–O antisymmetrically"}, {"frequency_cm-1": 1264, "symmetry": "E2", "relative_intensity": null, "raman_active": true, "kinetic_energy": "B 73%, O 27%", "motion": "stretches B–O antisymmetrically"}, {"frequency_cm-1": 1284, "symmetry": "B1", "relative_intensity": null, "raman_active": false, "kinetic_energy": "B 73%, O 27%", "motion": "stretches B–O antisymmetrically"}, {"frequency_cm-1": 1287, "symmetry": "E1 (⊥ c)", "relative_intensity": 52, "raman_active": true, "kinetic_energy": "B 72%, O 27%", "motion": "stretches B–O antisymmetrically"}, {"frequency_cm-1": 1306, "symmetry": "E2", "relative_intensity": null, "raman_active": true, "kinetic_energy": "B 72%, O 28%", "motion": "stretches B–O antisymmetrically"}]}}, "structure": {"cell": {"a": 10.732, "c": 7.048}, "sites": [["Ba", "6c", 0.1409, 0.8591, 0], ["Sr", "2b", "1/3", "2/3", 0.2306], ["Sr", "6c", 0.4642, 0.5358, 0.6581], ["B", "6c", 0.1889, 0.8111, 0.4383], ["O", "6c", 0.1657, 0.8343, 0.6241], ["O", "12d", 0.0906, 0.402, 0.3444], ["F", "2a", 0, 0, 0.3993], ["F", "2b", "1/3", "2/3", 0.579], ["F", "6c", 0.4223, 0.5777, -0.0169]], "relaxed_in": "r²SCAN", "starting_structure": "a measured one from the Crystallography Open Database"}, "ground_state": {"method": "r²SCAN", "program": "dft", "energy_above_hull_meV_per_atom": 0, "magnetic_order": "none"}, "notes_on_the_results": {"notes": ["No line or strength counts as a value, since the structure is unstable.", "The Born charges, as means over directions and each element's atoms, are 2.66 for Ba, 2.52 for Sr, 1.83 for B, −1.88 for O and −1.33 for F. A line's dipole needn't follow from the mean Born charges, since their principal values run from 0.38 to 2.59 for B, from −2.72 to −1.25 for O and from −1.61 to −0.93 for F.", "An imaginary frequency means that in r²SCAN the crystal would distort along that vibration. Moving the atoms along the vibration at 93i cm⁻¹ would lower the space group to P6_3.", "The remaining notes are on the crystal's structure and ground state.", "The crystal's relaxation moved far from the starting structure."]}, "run_times": {"this_property": ["r²SCAN DFPT Γ-point phonons, permittivity and Born charges with their ground state (48 atoms, 36 k-points, further k-points of its own for the field's response): 7.5 min on 16 vCPUs (AMD EPYC)."]}}